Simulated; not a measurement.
{"title": "A matched pair for the selective deposition of Al₂O₃: AlMe₃, with no inhibitor, on Cu(111) and on SiO₂", "precursor": "AlMe₃ [trimethylaluminium]", "series": ["Selective deposition: AlMe₃ [trimethylaluminium], with no inhibitor, on two surfaces. The first is each member in turn, and the second is amorphous SiO₂ with 4.1 OH per nm²", "Selective deposition: each precursor, with no inhibitor, on two surfaces. The first is bare Cu(111), and the second is amorphous SiO₂ with 4.1 OH per nm²", "Selective deposition: AlMe₃ [trimethylaluminium], with no inhibitor, on two surfaces. The first is bare Cu(111), and the second is each member in turn"], "method": "Plane-wave PAW DFT, on periodic slabs. Learned potentials quenched any glass and proposed the poses and paths, and r²SCAN+rVV10 refined the lowest, so it gives the structures, bond lengths and charges. The other functionals' energies are single points on those structures, with hybrids only where the slab has a gap. A lower pose or path may exist, and only a few sorts of first reaction were searched.", "known_errors": "Such calculations failed our test of whether they predict a measured selectivity. A kinetic rule, which we fixed beforehand, turned their energies into a call of growth on one surface, on the other, or with no selectivity. It was right for 22 of 50 published cases (44%), where always saying “no selectivity” is right for 25. Of the 25 selective cases it got 6 and had 3 backwards, and it called 9 of the other 25 selective. Where all the functionals agreed it was right for 19 of 38. On 24 further cases it got 11, as does that same guess. This tests the slabs, the energies and that rule together, and says nothing of any one energy's accuracy. The simpler comparisons of rates that are given here weren't tested themselves, and neither they nor the methods' agreement should be read as a forecast of whether or where a film grows. Each surface is one small, ideal patch, which is taken to stay as it is. A rate is that of the most reactive site that was found, however scarce, so a face with few such sites can seem as reactive as one with many. Steps, grain boundaries, dirt, later reactions, the precursor's decomposition in the gas and the growth of nuclei are left out, so a ratio of first steps' rates isn't a film's selectivity. This method's transition states missed our check against measurements: r²SCAN+rVV10 put 18 of 19, mostly of small molecules on silicon and metals, lower against the gas than experiments do, and was off by 0.38 eV on average (76% of their mean size, or 3.7 decades in a rate at 250 °C), and rev-vdW-DF2 by 0.30 eV (59%). A second check judged r²SCAN+rVV10's mean errors by pass marks that we fixed beforehand. Its measurements are mostly of small molecules, and its desorptions mostly of weakly bound ones, near 200 K. The 55 free-energy barriers to desorption from metals were 22% off, mostly too high, which passes, but is no better than guessing one value for all (rev-vdW-DF2 was 30% off, mostly too low, and misses). Without Au and Ag r²SCAN+rVV10's error is 32%, which would miss. The 31 on bare oxides and graphite were 18% off, which passes (rev-vdW-DF2 was 29% off, and misses). The 20 prefactors of desorption were 1.5 decades off, mostly too high, which only just passes, but is no better than guessing one value for all. The 16 free-energy barriers to a first reaction on metals were 26% off, mostly too low, which misses (rev-vdW-DF2 was 26% off, mostly too low, and misses). The 14 free-energy barriers to a layer's decomposition on metals were 51% off, mostly too high, which misses, and is no better than guessing one value for all (rev-vdW-DF2 was 50% off, and misses). The worst was four times too high, in a perfect layer that left its fragments no free site, and 3 more layers gave no value. The 10 chances that a precursor reacts at a collision were 4.2 decades off, too high in 8, which misses, and is no better than guessing one value for all (rev-vdW-DF2 was 4.0 decades off, too high in 8, and misses). About half of those references are our estimates from the dose that saturates a face, whereas the calculation is for its best site. The 12 chances that H₂ or CH₄ reacts at a collision with a metal were 1.6 decades off, too high in 12, which passes (rev-vdW-DF2 was 1.0 decades off, too high in 10, and passes). The 43 full layers' densities were 27% off, which misses. On metals the outcome was right for 42 of 43 molecules that react on heating, and 18 of 27 that leave whole, which misses. Another 5 of its slowest cases hadn't ended. No rate was checked for a precursor of Mo, Ru or Hf, on a native oxide, or for any precursor on a layer. The SiO₂ slab isn't in its lowest form. The values here count from the slab as it was prepared, unless they say otherwise.", "definitions": "Energies are electronic ones, in eV, with no zero-point term. A binding energy, a top and a reaction energy count from the surface and the molecule apart, and are negative where they lie lower. A reaction's top is its highest saddle, or what stands in for one, and its products may lie higher still. Its barrier is that top above the whole molecule's bound state, as it's given. No barrier was searched between that state and the gas or a path's start, so the desorption barrier is taken as the binding's size. A reaction's values are those of the site where its path was followed, and its product may lie lower at another. A table of the fastest reaction's rates takes each method's own fastest at each temperature. A star marks what is bound to the surface, and ·H a molecule or ligand that has taken up a hydrogen.", "rates": {"about": "Rates are by transition-state theory, from each named method's energies on r²SCAN+rVV10's structures, with a value for each temperature. The spread is the range of the methods' logarithms. rev-vdW-DF2 and optB88-vdW are close kin, so their agreement shows little. Gases are ideal, with their translation, rigid rotation, symmetry number and spin. Calculated vibrations are r²SCAN+rVV10's harmonic ones, of the whole molecule and of the surface's light atoms that it engages. A small imaginary one counts as real, and any under 50 cm⁻¹ is raised to that. Estimated vibrations come from a rule of ours, which turns a gas's rigid motions into soft vibrations and is fitted to calculated ones, so their prefactors are only typical ones. On 919 calculated states, most of them outside that fit, it misses the free energy's thermal part by 12% on average (about 13-fold in a rate at 280 °C), and by far more with bulky ligands, so it's shifted to match a like calculated state where there is one. Every site is taken to cover 0.2 nm², to match the calculated one, to ignore its neighbours and to trap each molecule that strikes it while it's empty. Desorption follows from that by detailed balance. “At once” marks a constant over kT/h, about 10¹³ s⁻¹, where this theory fails and no spread is given. A reaction's rate is how fast an unreacted site is converted for good, if that were its only reaction. A product can fall back until its by-product leaves, or until a further step uses it up, which is assumed to take a second. Only the time that a site spends unreacted is counted, so a rate can exceed that step's. An H atom that splits off an arriving molecule on a metal is assumed not to return. The rate includes the wait for a molecule, so it can't exceed the collisions, and methods that all reach that limit may still differ on the barrier. Tunnelling, other conformers and a weakly bound molecule's free gliding are left out, so the spread isn't the whole error. These are single steps on an ideal face, and not rates of growth.", "celsius": [150, 250, 350], "pressures_Pa": {"precursor": 10}}, "surfaces": {"Cu(111)": {"is": "bare Cu(111)", "work_function_eV": {"r²SCAN+rVV10": 4.93}}, "SiO₂": {"is": "amorphous SiO₂ with 4.1 OH per nm²", "note": "This is one patch of 1.5 nm² of one glass, whose sites differ from each other and from other patches'. It has strained small rings, and hollows about 5 Å deep.", "slab's_band_edges_from_the_vacuum_eV": {"r²SCAN+rVV10": {"highest_filled": -8.15, "lowest_empty": -1.93}, "HSE06-D3(BJ)": {"highest_filled": -9.09, "lowest_empty": -1.75}}}}, "precursor_on_the_clean_surfaces": {"Cu(111)": {"cell": "0.88 nm², 64 atoms before the gas, 4×4 k-points and 510 eV", "whole_molecule": {"held_by": "3 bonds between its Al and the face's Cu and 1 bond between its C and the face's Cu", "shortest_distances_Å": {"its Al to the face's Cu": 2.52, "its C to the face's Cu": 2.2}, "its_most_stretched_bond": "Al–C, by 9%", "binding_energy_eV": {"r²SCAN+rVV10": -1.1, "rev-vdW-DF2": -0.74, "optB88-vdW": -0.77, "spread": "0.36 eV (33%)"}, "vibrations": "calculated", "desorption": {"log10_prefactor_per_second_at_250_C": 17.0, "log10_rate_constant_per_second": {"r²SCAN+rVV10": [4.9, 7.2, 8.8], "rev-vdW-DF2": [9.2, 10.7, 11.7], "optB88-vdW": [8.8, 10.4, 11.5], "spread": [4.3, 3.5, 2.9]}}}, "fastest_reaction_by_r²SCAN+rVV10_at_250_C": {"equation": "AlMe₃ → C₃H₈Al* + H*, by C–H scission", "doubts": ["Some of these results are doubtful; see the notes after them."], "sort": "scission of one of its C–H bonds", "lengths_at_its_top_Å": {"C–H, parting": 1.67}, "bader_charge_of_the_gas's_atoms_at_its_end_e": -0.49, "barrier_eV": {"r²SCAN+rVV10": 1.01, "rev-vdW-DF2": 1.07, "optB88-vdW": 1.19, "spread": "0.18 eV (18%)"}, "reaction_energy_eV": {"r²SCAN+rVV10": -0.92, "rev-vdW-DF2": -0.43, "optB88-vdW": -0.37, "spread": "0.55 eV (60%)"}, "vibrations": "calculated", "log10_prefactor_per_second_at_250_C": 12.5, "notes_on_the_results": {"doubts": ["By r²SCAN+rVV10 at 250 °C its H could return within a second, so its rate holds only if that H is carried off."]}}, "log10_rate_of_the_fastest_reaction_per_site_per_second": {"r²SCAN+rVV10": [1.7, 1.4, 1.2], "rev-vdW-DF2": [-3.1, -2.6, -2.2], "optB88-vdW": [-4.2, -3.5, -3.0], "spread": [5.9, 4.9, 4.2]}, "other_reactions": [{"equation": "AlMe₃ → AlMe₂* + Me*", "doubts": ["Some of these results are doubtful; see the notes after them."], "r²SCAN+rVV10": {"reaction_energy_eV": -1.12}, "notes_on_the_results": {"doubts": ["At 250 °C its product mostly falls back.", "Another proposed path, which might be lower, came to nothing in DFT."]}}]}, "SiO₂": {"cell": "1.45 nm², 101 atoms before the gas, 1×1 k-points and 540 eV", "whole_molecule": {"held_by": "1 bond between its Al and the face's O", "shortest_distances_Å": {"its Al to the face's O": 1.99}, "bader_charge_of_the_bound_molecule_e": 0.03, "binding_energy_eV": {"r²SCAN+rVV10": -1.15, "rev-vdW-DF2": -0.95, "optB88-vdW": -1.08, "HSE06-D3(BJ)": -1.1, "ωB97M-V": -1.09, "spread": "0.20 eV (17%)"}, "vibrations": "calculated", "desorption": {"log10_prefactor_per_second_at_250_C": 18.2, "log10_rate_constant_per_second": {"r²SCAN+rVV10": [5.7, 8.1, 9.7], "rev-vdW-DF2": [8.0, 10.0, 11.3], "optB88-vdW": [6.4, 8.7, 10.2], "HSE06-D3(BJ)": [6.2, 8.5, 10.0], "ωB97M-V": [6.4, 8.6, 10.2], "spread": [2.3, 1.9, 1.6]}}}, "fastest_reaction_by_r²SCAN+rVV10_at_250_C": {"equation": "O–H* + AlMe₃ → O–AlMe₂* + CH₄", "sort": "exchange of its Me with the face's O–H", "lengths_at_its_top_Å": {"O–H, parting": 1.19, "Al–C, parting": 2.09, "H–C, forming": 1.46, "Al–O, forming": 2.98}, "barrier_eV": {"r²SCAN+rVV10": 0.24, "rev-vdW-DF2": 0.16, "optB88-vdW": 0.15, "HSE06-D3(BJ)": 0.22, "ωB97M-V": 0.37, "spread": "0.22 eV (92%)"}, "reaction_energy_with_the_by_product_in_the_gas_eV": {"r²SCAN+rVV10": -2.43, "rev-vdW-DF2": -2.33, "optB88-vdW": -2.48, "HSE06-D3(BJ)": -2.44, "ωB97M-V": -2.39, "spread": "0.15 eV (6%)"}, "the_same_with_the_product_settled_to_a_lower_form_which_the_rates_do_not_use_eV": {"r²SCAN+rVV10": -2.74, "rev-vdW-DF2": -2.54, "optB88-vdW": -2.68, "HSE06-D3(BJ)": -2.66, "ωB97M-V": -2.68, "spread": "0.20 eV (7%)"}, "desorption_barrier_of_the_by_product_eV": {"r²SCAN+rVV10": 0.21, "rev-vdW-DF2": 0.2, "optB88-vdW": 0.3, "HSE06-D3(BJ)": 0.24, "ωB97M-V": 0.22, "spread": "0.10 eV (48%)"}, "vibrations": "calculated", "log10_prefactor_per_second_at_250_C": 12.9}, "log10_rate_of_the_fastest_reaction_per_site_per_second": {"r²SCAN+rVV10": [4.5, 4.4, 4.4], "rev-vdW-DF2": [4.5, 4.4, 4.4], "optB88-vdW": [4.5, 4.4, 4.4], "HSE06-D3(BJ)": [4.5, 4.4, 4.4], "ωB97M-V": [4.5, 4.4, 4.3], "spread": [0.0, 0.0, 0.1]}, "other_reactions": [{"equation": "AlMe₃ → AlC₂H₆* + CH₃*", "r²SCAN+rVV10": {"reaction_energy_eV": -2.67}}]}}, "comparison": {"about": "These are calculated steps on ideal slabs, and no forecast of whether or where a film grows, even where the methods agree. A rule that we built on such steps called 22 of 50 published cases of selective deposition rightly (44%), where always saying “no selectivity” gets 25. What follows comes from the same states as the rates above. The precursor's uptake is how often an empty site gains it for at least a second. Where the bound molecule stays that long, every collision is assumed to count, less any that a calculated saddle before that state turns back. Otherwise it's the collisions times the chance of its likeliest reaction that leaves its central atom there. It has a range where a product can fall back or carry that atom off, or where the whole molecule, if it ignored its neighbours, would fill most sites but leaves within a second, as the further step that uses that state up takes a second or no time. Where r²SCAN+rVV10 has a by-product leave within that second, its calculated exit is the further step, and gives no range.", "log10_of_the_precursor's_uptake_on_Cu(111)_over_that_on_SiO₂": {"r²SCAN+rVV10": ["-2.6 to 0.0", "-3.0 to 0.0", "-3.2 to 0.0"], "rev-vdW-DF2": ["-7.6 to 0.0", "-7.1 to -0.1", "-6.6 to -0.5"], "optB88-vdW": ["-8.7 to 0.0", "-7.9 to -0.2", "-7.4 to -0.5"], "spread": [6.1, 4.9, 4.2]}, "at_250_C": "By r²SCAN+rVV10, on Cu(111) the precursor is taken up by reacting (AlMe₃ → C₃H₈Al* + H*, by C–H scission), at about 10^1 s⁻¹, or at about 10^4 s⁻¹ if the product of another path (AlMe₃ → AlMe₂* + Me*), which can fall back, is used up at once. On Cu(111) that holds only if the H that it loses doesn't return. On SiO₂ the precursor is taken up by reacting (O–H* + AlMe₃ → O–AlMe₂* + CH₄), at about 10^4 s⁻¹. Its calculated uptake is left undecided between the two by all 3 methods. It's over 1 s⁻¹ on both by r²SCAN+rVV10."}, "run_times": {"about": "Measured hours of all the calculations that this pair draws on, most of which other records share. A card is a GPU.", "programs": ["dft", "dft", "PET-MAD-S 1.6.0", "simple-dftd3 1.7"], "r²SCAN+rVV10": {"core_hours": 347.46}, "rev-vdW-DF2": {"core_hours": 27.72}, "optB88-vdW": {"core_hours": 21.06}, "HSE06-D3(BJ)": {"core_hours": 0.72, "card_hours": 0.05}, "ωB97M-V": {"core_hours": 2.27, "card_hours": 0.08}, "searches, and other runs": {"core_hours": 85.45, "card_hours": 0.04}}}